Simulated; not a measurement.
{"formula": "Y2BiAs", "space_group": "R-3m", "property": "relaxed structure and formation energy", "method": {"name": "r²SCAN+rVV10", "program": "dft"}, "notes": ["A learned potential took the relaxation's first steps, and DFT finished it. No distortion of lower symmetry was looked for, except any that an order of spins or orbitals brings, so the crystal may be unstable against one.", "The values with spin–orbit coupling rest on a further run, with no atom moved. All the others leave it out.", "The hull is built from a list of measured and predicted phases of these elements, in the same method. Most of those were relaxed by a learned potential and then loosely by DFT, which in a few left the potential's cell as it was.", "In our tests the cohesive energies of 22 transition metals missed by 0.4 eV per atom on average, and a compound carries its elements' errors in proportion.", "Without spin–orbit coupling, which lowers free atoms of Tl, Pb, Bi and Po, the cohesive energy is too high.", "The states at the Fermi level are averaged over about 0.1 eV.", "The formation energy is relative to hcp Y (ferromagnetic in r²SCAN+rVV10, unlike the real metal; the moments lower that metal by about 40 meV per Y atom), rhombohedral Bi and grey As.", "Our list of phases has no other structure of this formula, so none was compared."], "structure": {"cell": {"a": 4.248, "c": 21.178}, "sites": [["Y", "6c", 0, 0, 0.2427], ["Bi", "3a", 0, 0, 0], ["As", "3b", 0, 0, 0.5]], "relaxed_in": "r²SCAN+rVV10", "before_relaxation": {"source": "a calculated one from the Alexandria database", "space_group": "R-3m", "cell": {"a": 4.263, "c": 21.406}, "sites": [["Y", "6c", 0, 0, 0.2419], ["Bi", "3a", 0, 0, 0], ["As", "3b", 0, 0, 0.5]]}}, "values": {"formation_energy_eV_per_atom": -1.456, "energy_above_hull_meV_per_atom": 30, "cohesive_energy_eV_per_atom": 5.03, "band_gap_eV": 0.0, "states_at_fermi_level_per_eV_per_atom": 0.13, "unenhanced_sommerfeld_coefficient_mJ_per_K2_per_mol_of_atoms": 0.31, "density_g_per_cm3": 6.95, "volume_Å3_per_atom": 27.58, "magnetic_order": "none", "formation_energy_with_spin_orbit_eV_per_atom": -1.453, "band_gap_with_spin_orbit_eV": 0.0, "states_at_fermi_level_with_spin_orbit_per_eV_per_atom": 0.15, "dimensions_of_bonding": 3, "is_polar": false, "nearest_neighbours_Å": {"Y–As": 2.93, "Y–Bi": 3.11}, "neighbours": {"Y": "3 As at 2.93 Å and 3 Bi at 3.11 Å", "Bi": "6 Y at 3.11 Å [octahedron, angles 86 to 94°]", "As": "6 Y at 2.93 Å [AsY₆ octahedron]"}, "lowest_mixture_of_other_formulas": [{"formula": "YAs", "space_group": "Fm-3m", "share_of_atoms": 0.5, "formation_energy_eV_per_atom": -1.831, "structure_is_from": "the Materials Project"}, {"formula": "YBi", "space_group": "Fm-3m", "share_of_atoms": 0.5, "formation_energy_eV_per_atom": -1.141, "structure_is_from": "the Materials Project"}], "energy_above_that_mixture_meV_per_atom": 30}, "notes_on_the_results": {"notes": ["Through its 3 As, Y shares edges with 3 Y, and corners with 9 Y (Y–As–Y 93 to 180°). That count leaves out Bi.", "No lower state came from starting with parallel spins.", "Its electrons could fill whole bands, but these overlap the next by at least 1.13 eV."], "on_the_method": {"known_error": "On compounds with a large volume per atom in our tests, it missed measured formation enthalpies by 0.06 eV per atom and volumes by 1.7% on average. Its competing phases and elements may have used any of our builds. Put on one zero, their energies agreed within 0.13 meV per atom in nine of ten, but about one magnetic run in fifty ended in another state."}}, "run_times": {"relaxation_and_ground_state": ["The learned potential PET-MAD, first guess at the structure, which DFT may not use (4 atoms): 11 s on 4 vCPUs (AMD EPYC).", "r²SCAN+rVV10 single point, 4 runs (4 atoms): from 5 s (108 k-points, spin-polarised) to 9 s (338 k-points, spin-polarised, light settings) on 4 vCPUs (AMD EPYC), summing to 28 s.", "r²SCAN+rVV10 relaxation (4 atoms, 392 k-points, 5 steps): 9 s on 4 vCPUs (AMD EPYC).", "r²SCAN+rVV10 relaxation (4 atoms, 2,048 k-points, 4 steps): 16 s on 16 vCPUs (AMD EPYC).", "r²SCAN+rVV10 single point with band energies (4 atoms, 500 k-points, bands at 213 k-points): 12 s on 4 vCPUs (AMD EPYC).", "r²SCAN+rVV10 single point with density of states (4 atoms, 1,372 k-points): 18 s on 4 vCPUs (AMD EPYC).", "r²SCAN+rVV10+SOC single point with density of states (4 atoms, 1,372 k-points): 18 s on 16 vCPUs (AMD EPYC).", "Together these used 14 vCPU-minutes."]}}